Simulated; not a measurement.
{"formula": "SrAu2Zn9", "space_group": "I4_1/amd", "property": "electric field gradients and quadrupole couplings", "method": {"name": "r²SCAN", "program": "dft", "known_error": "These runs use's own PAW data, which differ from the ground state's."}, "notes": ["The gradients are for atoms at rest. Vzz is the tensor's principal value of largest size. A coupling is the size of eQVzz/h, for the isotope's tabulated quadrupole moment Q (Stone, IAEA, INDC(NDS)-0833, 2021). A site's number counts its element's sites in the structure's order.", "Spin–orbit coupling is left out, which can move the gradients at and beside Au. In our tests it moved some heavy elements' by next to nothing, and Bi's in Bi₂Se₃ by over half."], "caution": "Some of these results are doubtful; see the notes after them.", "values": {"sites": {"Sr": {"Vzz_1e21_V_per_m2": null}, "Au": {"Vzz_1e21_V_per_m2": 14.2, "asymmetry": 0.24, "Vzz_axis": "towards a neighbouring Zn", "isotope": "197Au", "quadrupole_coupling_size_MHz": 188, "highest_NQR_line_MHz": 95.1}, "Zn1": {"Vzz_1e21_V_per_m2": 2.17, "asymmetry": 0.0, "isotope": "67Zn", "quadrupole_coupling_size_MHz": 6.39, "highest_NQR_line_MHz": 1.92}, "Zn2": {"Vzz_1e21_V_per_m2": -3.25, "asymmetry": 0.71, "isotope": "67Zn", "quadrupole_coupling_size_MHz": 9.58, "highest_NQR_line_MHz": 2.66}}}, "structure": {"origin_choice": 2, "cell": {"a": 10.757, "c": 6.929}, "sites": [["Sr", "4a", 0, 0.75, 0.125], ["Au", "8d", 0, 0, 0.5], ["Zn", "4b", 0, 0.25, 0.375], ["Zn", "32i", 0.123, 0.0404, 0.1781]], "relaxed_in": "r²SCAN", "starting_structure": "a calculated one from the Alexandria database"}, "ground_state": {"method": "r²SCAN", "program": "dft", "energy_above_hull_meV_per_atom": 13, "magnetic_order": "none"}, "notes_on_the_results": {"notes": ["In 10²¹ V/m², Vzz comes out as −0.17 (asymmetry 0.00) at Sr. That isn't given as a value, since it changes much with the k-points.", "By Löwdin's projections in the DFT code, Au's d orbitals hold 9.75 electrons, and dxy + dx²−y² − (dxz + dyz)/2 − dz² is −0.02, with z along the axis of Vzz. These counts move charge from anions to cations, so they compare only between sites with like neighbours, and to about 0.03 electron. A positive imbalance makes Vzz more positive, but uneven p orbitals, which aren't counted, often outweigh it.", "The gradient at Au is less sure than the known error says. Those of linear gold(I) were 11 to 38% too small, and those of square-planar gold(III) up to 1.9 mm/s off, most of all where the measured one is near zero.", "At Zn1 and Zn2, a coarser mesh of k-points may change the gradient by up to a quarter, or by 0.04 × 10²¹ V/m² where it is small."]}, "run_times": {"this_property": ["r²SCAN single point with electric field gradients (24 atoms, 500 k-points): 2.2 min on 4 vCPUs (Intel Xeon).", "r²SCAN single point with electric field gradients on a coarser k-mesh as a check (24 atoms, 256 k-points): 45 s on 4 vCPUs (Intel Xeon).", "r²SCAN single point (24 atoms, 256 k-points): 40 s on 16 vCPUs (Intel Xeon).", "Together these used 23 vCPU-minutes."]}}